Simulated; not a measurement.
{"formula": "Ti4Pd4Au", "space_group": "I4/mmm", "property": "Mössbauer parameters", "of": {"nucleus": "197Au"}, "method": {"name": "r²SCAN", "program": "dft", "known_error": "Those of linear gold(I) were 11 to 38% too small, and those of square-planar gold(III) up to 1.9 mm/s off, most of all where the measured one is near zero. These runs use the DFT code's usual PAW data, as the ground state did."}, "notes": ["The hyperfine field rests on the calculated magnetic order, leaves out its orbital and dipolar parts, which can be as large, and isn't given as a value. It has hardly been tested at this nucleus, and may be several times off.", "Spin–orbit coupling is left out, which can move the gradients at and beside Au. In our tests it moved some heavy elements' by next to nothing, and Bi's in Bi₂Se₃ by over half.", "The gradients are those of the magnetic state, whose order, uneven filling of the orbitals or slight distortion can give a site a gradient or an asymmetry that the structure's symmetry forbids.", "The line was fitted to shifts from −1.47 to +2.45 mm/s, so one outside that range may be further off."], "caution": "The crystal's structure or ground state is in some doubt; see the notes after the results.", "values": {"sites": {"Au": {"isomer_shift_mm_per_s": null, "quadrupole_splitting_mm_per_s": -1.35, "Vzz_1e21_V_per_m2": -12.7, "asymmetry": 0, "Vzz_axis": "along c", "contact_hyperfine_field_T": null}}}, "structure": {"cell": {"a": 8.435, "c": 3.959}, "sites": [["Ti", "8i", 0.3289, 0, 0], ["Pd", "8h", 0.3305, 0.3305, 0], ["Au", "2a", 0, 0, 0]], "relaxed_in": "r²SCAN", "starting_structure": "a calculated one from the Alexandria database"}, "ground_state": {"method": "r²SCAN", "program": "dft", "energy_above_hull_meV_per_atom": 92, "magnetic_order": "ferromagnetic", "kind_of_order_is_decided_in_this_method": false}, "notes_on_the_results": {"notes": ["The parameters are for atoms at rest. Velocities are for the γ ray of 77.3 keV. The splitting has the sign of eQVzz, for the ground level's tabulated quadrupole moment Q of +547 mb (Stone, IAEA, INDC(NDS)-0833, 2021).", "At Au the isomer shift comes out as +3.70 mm/s.", "At Au the calculation gives a contact hyperfine field of −8.5 T, counted as positive along the crystal's net spin moment.", "By Löwdin's projections in the DFT code, Au's d orbitals hold 9.62 electrons, and dxy + dx²−y² − (dxz + dyz)/2 − dz² is −0.02, with z along the axis of Vzz. These counts move charge from anions to cations, so they compare only between sites with like neighbours, and to about 0.03 electron. A positive imbalance makes Vzz more positive, but uneven p orbitals, which aren't counted, often outweigh it.", "The isomer shift is against a source in Pt, from the density at the nucleus by a straight line that is fitted to the measured shifts of 12 sites. It misses those by nearly a fifth of their range, so the shift isn't given as a value.", "The remaining notes are on the crystal's structure and ground state.", "The magnetic order is undecided, since the lowest states are too close to rank with confidence. DFT often gives a metal weak moments that the real one lacks, so this one's may not be real."]}, "run_times": {"this_property": ["r²SCAN single point with electric field gradients (9 atoms, 3,000 k-points, spin-polarised): 61 s on 16 vCPUs (Intel Xeon).", "r²SCAN single point with electric field gradients on a coarser k-mesh as a check (9 atoms, 1,440 k-points, spin-polarised): 3.8 min on 4 vCPUs (Intel Xeon).", "r²SCAN single point (9 atoms, 648 k-points, spin-polarised): 2.4 min on 4 vCPUs (Intel Xeon).", "Together these used 41 vCPU-minutes."]}}